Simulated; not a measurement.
{"formula": "Y4Zr3O12", "space_group": "P-1", "property": "surface energy and band edges", "of": {"face": "(0 3 1)", "termination": "ZrO2, with Y4ZrO8 at 0.25 Å beneath it as cut"}, "method": {"name": "r²SCAN on a slab, with HSE06 for the band edges that are marked so", "program": "dft", "known_error": "In our tests on ten faces, ionisation energies were on average 0.4 eV off in HSE06 and 0.8 in r²SCAN, and up to 1.1 and 1.7 too low (MgO), and seven faces' affinities 0.3 and 0.4 eV off on average, and up to 0.9 and 1.2; the surface energy is untested."}, "notes": ["The band edges are the crystal's own, and leave out the face's states in the gap.", "The cut breaks 11.7 Y–O (2.21 to 2.44 Å) and 5.9 Zr–O (2.10 to 2.16 Å) bonds per nm², for the two new faces together.", "The slab is bare and stoichiometric. A learned potential (PET-OMat) chose its cut and starting positions, from which r²SCAN relaxed it, with its middle held. A reconstruction may have been missed.", "The remaining notes are on the crystal's structure and ground state.", "The gap in r²SCAN is typically 20 to 30% too narrow, by our tests."], "caution": "Some of these results are doubtful; see the notes after them.", "structure": {"cell": {"a": 6.318, "b": 6.37, "c": 6.552, "alpha": 99.88, "beta": 98.48, "gamma": 99.61}, "sites": [["Y", "2i", 0.3027, 0.1345, 0.6097], ["Y", "2i", 0.3871, 0.6996, 0.8659], ["Zr", "1a", 0, 0, 0], ["Zr", "2i", 0.1518, 0.6025, 0.3301], ["O", "2i", 0.0224, 0.6788, 0.8823], ["O", "2i", 0.0787, 0.9126, 0.3046], ["O", "2i", 0.1716, 0.4303, 0.5746], ["O", "2i", 0.3138, 0.0662, 0.9406], ["O", "2i", 0.4114, 0.8115, 0.5657], ["O", "2i", 0.4137, 0.5837, 0.1795]], "relaxed_in": "r²SCAN", "starting_structure": "a calculated one from the Materials Project", "slab": {"atoms": 171, "thickness_A": 16.6, "surface_cell": {"a": 6.32, "b": 21.68, "gamma": 85.1}}}, "values": {"surface_energy_J_per_m2": 1.44, "ionisation_energy_eV": 5.74, "electron_affinity_eV": 1.04, "ionisation_energy_hse06_eV": 6.45, "electron_affinity_hse06_eV": 0.62, "gap_at_face_eV": 3.57, "filled_surface_states_above_valence_top_eV": 0.78, "empty_surface_states_below_conduction_bottom_eV": 0.35, "tensile_surface_stress_averaged_over_directions_N_per_m": 1.1, "outer_atoms_move_out_from_slab_middle_A": {"O": {"least": -0.07, "greatest": 0.06}, "Zr": -0.33}}, "ground_state": {"method": "r²SCAN", "program": "dft", "energy_above_hull_meV_per_atom": 0, "magnetic_order": "none"}, "notes_on_the_results": {"notes": ["Relaxing forms new Zr–O bonds of 2.29 Å in place of severed ones.", "The lowest of the face's empty states lies only 1.39 eV under the vacuum level, and so may reach well outside the face."]}, "run_times": {"this_property": ["The learned potential PET-OMat, first guess at the structure, which DFT may not use (19 atoms): 9 s on 4 vCPUs (Intel Xeon).", "The learned potential PET-OMat, screening and relaxations of candidate slabs, 4 runs (at most 128 atoms): from 45 s (1 face) to 9.6 min (21 faces) on 16 vCPUs (Intel Xeon), summing to 14 min.", "r²SCAN relaxation in a fixed cell, 6 runs (cell with vacuum): from 45 s (76 atoms, 6 k-points, 6 steps) to 2.0 min (171 atoms, 4 k-points, 7 steps) on 16 vCPUs, summing to 6.8 min.", "r²SCAN single point, 10 runs: from 8 s (19 atoms, 78 k-points) to 76 s (171 atoms, 6 k-points, cell with vacuum) on 16 vCPUs (AMD EPYC), summing to 5.7 min.", "r²SCAN single point, 2 runs (19 atoms): 11 s (64 k-points) and 11 s (56 k-points) on 4 vCPUs (AMD EPYC).", "r²SCAN single point with band energies, 3 runs (cell with vacuum): from 83 s (114 atoms, 8 k-points, bands at 17 k-points) to 2.5 min (171 atoms, 6 k-points, bands at 14 k-points) on 16 vCPUs (AMD EPYC), summing to 6.2 min.", "r²SCAN single point with band energies, 2 runs (19 atoms, bands at 1 k-point): 7 s (3×3×3 k-mesh) and 9 s (36 k-points) on 4 vCPUs (AMD EPYC).", "HSE06 single point with band energies (19 atoms, 3×3×3 k-mesh, bands at 8 k-points): 33 s on 16 vCPUs (Intel Xeon).", "HSE06 single point (76 atoms, 2 k-points, cell with vacuum): 31 min on 16 vCPUs (AMD EPYC).", "HSE06 single point, 2 runs (114 atoms, 2 k-points, cell with vacuum): 41 to 51 min each on 32 vCPUs (Intel Xeon).", "Together these used 66 vCPU-hours.", "These runs were for 3 cuts of its faces together."]}}